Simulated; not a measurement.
{"formula": "BiTaF8", "space_group": "P2_1/m", "property": "electric field gradients and quadrupole couplings", "method": {"name": "r²SCAN+rVV10", "program": "dft", "known_error": "In our tests on 74 crystals, 83 quadrupole couplings of various elements lay typically 10% from the measured ones, and within 25% four times in five, though small ones can be far off."}, "notes": ["The gradients are for atoms at rest. Vzz is the tensor's principal value of largest size. A coupling is the size of eQVzz/h, for the isotope's tabulated quadrupole moment Q (Stone, IAEA, INDC(NDS)-0833, 2021, and for Bi arXiv:2503.19488). A site's number counts its element's sites in the structure's order. The gradients are calculated with harder PAW data than usual, which can change the gradients at elements other than Bi by about a tenth.", "Spin–orbit coupling is left out, which can move the gradients at and beside Bi and Ta. In our tests it moved some heavy elements' by next to nothing, and Bi's in Bi₂Se₃ by over half.", "The remaining notes are on the crystal's structure and ground state.", "Without spin–orbit coupling, the gap in r²SCAN+rVV10 of a compound of Pb, Bi or Po can be far wider than the real one, as it is in PbTe and Bi₂Te₃.", "With spin–orbit coupling a gap in r²SCAN+rVV10 is usually too narrow, so it needn't be nearer the real one than the gap without."], "values": {"sites": {"Bi": {"Vzz_1e21_V_per_m2": 32.3, "asymmetry": 0.01, "Vzz_axis": "at 83° to its shortest bond (to F)", "isotope": "209Bi", "quadrupole_coupling_size_MHz": 329, "highest_NQR_line_MHz": 54.9}, "Ta": {"Vzz_1e21_V_per_m2": -3.25, "asymmetry": 0.79, "isotope": "181Ta", "quadrupole_coupling_size_MHz": 249, "highest_NQR_line_MHz": 49.8}, "F1": {"Vzz_1e21_V_per_m2": 2.72, "asymmetry": 0.56}, "F2": {"Vzz_1e21_V_per_m2": 5.15, "asymmetry": 0.42}, "F3": {"Vzz_1e21_V_per_m2": 7.37, "asymmetry": 0.12}, "F4": {"Vzz_1e21_V_per_m2": 8.79, "asymmetry": 0.42}, "F5": {"Vzz_1e21_V_per_m2": 7.8, "asymmetry": 0.61}, "F6": {"Vzz_1e21_V_per_m2": 4.82, "asymmetry": 0.29}}}, "structure": {"cell": {"a": 6.305, "b": 6.737, "c": 7.089, "beta": 104.58}, "sites": [["Bi", "2e", 0.0712, 0.25, 0.4247], ["Ta", "2e", 0.6896, 0.25, 0.8152], ["F", "2e", 0.4525, 0.25, 0.9244], ["F", "2e", 0.5016, 0.25, 0.5605], ["F", "2e", 0.8842, 0.25, 0.0727], ["F", "2e", 0.9575, 0.25, 0.7157], ["F", "4f", 0.196, 0.5338, 0.6097], ["F", "4f", 0.2777, 0.029, 0.2019]], "relaxed_in": "r²SCAN+rVV10", "starting_structure": "a guess, made by putting other elements into another crystal's structure, and relaxing or resizing it with learned potentials"}, "ground_state": {"method": "r²SCAN+rVV10", "program": "dft", "energy_above_hull_meV_per_atom": 10, "magnetic_order": "none"}, "notes_on_the_results": {"notes": ["By Löwdin's projections, Bi's p orbital along the axis of Vzz holds 0.37 electrons, and the two across it 0.43 each on average. These counts move charge from anions to cations, so they compare only between sites with like neighbours, and to about 0.03 electron. In our tests an imbalance of under 0.2 electron followed the gradient poorly."]}, "run_times": {"this_property": ["r²SCAN+rVV10 single point with electric field gradients (20 atoms, 126 k-points, 800 eV cutoff): 30 s on 16 vCPUs (AMD EPYC).", "r²SCAN+rVV10 single point (20 atoms, 126 k-points): 15 s on 16 vCPUs (AMD EPYC).", "Together these used 12 vCPU-minutes."]}}